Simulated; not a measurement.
{"formula": "Ba3MgGa", "space_group": "Cmcm", "property": "electric field gradients and quadrupole couplings", "method": {"name": "r²SCAN+rVV10", "program": "dft", "known_error": "In our tests on 74 crystals, 83 quadrupole couplings of various elements lay typically 10% from the measured ones, and within 25% four times in five, though small ones can be far off."}, "notes": ["The gradients are for atoms at rest. Vzz is the tensor's principal value of largest size. A coupling is the size of eQVzz/h, for the isotope's tabulated quadrupole moment Q (Stone, IAEA, INDC(NDS)-0833, 2021). A site's number counts its element's sites in the structure's order."], "caution": "Some of these results are doubtful; see the notes after them.", "values": {"sites": {"Ba1": {"Vzz_1e21_V_per_m2": -3.02, "asymmetry": 0.04, "isotope": "137Ba", "quadrupole_coupling_size_MHz": 17.2, "highest_NQR_line_MHz": 8.62}, "Ba2": {"Vzz_1e21_V_per_m2": 3.5, "asymmetry": 0.03, "isotope": "137Ba", "quadrupole_coupling_size_MHz": 20.0, "highest_NQR_line_MHz": 9.99}, "Ba3": {"Vzz_1e21_V_per_m2": 2.39, "asymmetry": 0.84, "isotope": "137Ba", "quadrupole_coupling_size_MHz": 13.6, "highest_NQR_line_MHz": 7.57}, "Mg": {"Vzz_1e21_V_per_m2": -0.15, "asymmetry": 0.33, "isotope": "25Mg", "quadrupole_coupling_size_MHz": 0.733, "highest_NQR_line_MHz": 0.215}, "Ga": {"Vzz_1e21_V_per_m2": 0.54, "asymmetry": 0.46, "Vzz_axis": "along b", "isotope": "69Ga", "quadrupole_coupling_size_MHz": 2.23, "highest_NQR_line_MHz": 1.15}}}, "structure": {"cell": {"a": 5.946, "b": 23.476, "c": 5.95}, "sites": [["Ba", "4c", 0, 0.0773, 0.25], ["Ba", "4c", 0, 0.2495, 0.25], ["Ba", "4c", 0, 0.4213, 0.25], ["Mg", "4c", 0, 0.663, 0.25], ["Ga", "4c", 0, 0.8404, 0.25]], "relaxed_in": "r²SCAN+rVV10", "starting_structure": "a calculated one from the Alexandria database"}, "ground_state": {"method": "r²SCAN+rVV10", "program": "dft", "energy_above_hull_meV_per_atom": 62, "magnetic_order": "none"}, "notes_on_the_results": {"notes": ["By Löwdin's projections, Ga's p orbital along the axis of Vzz holds 0.78 electrons, and the two across it 0.77 each on average. These counts move charge from anions to cations, so they compare only between sites with like neighbours, and to about 0.03 electron. In our tests an imbalance of under 0.2 electron followed the gradient poorly.", "At Ba1, Ba2, Ba3 and Mg, a coarser mesh of k-points may change the gradient by up to a quarter, or by 0.04 × 10²¹ V/m² where it is small.", "Where the asymmetry is near 1, Vzz's sign and axis say little."]}, "run_times": {"this_property": ["r²SCAN+rVV10 single point with electric field gradients, 2 runs (10 atoms): 21 s (540 k-points) and 29 s (1,080 k-points) on 16 vCPUs (AMD EPYC).", "r²SCAN+rVV10 single point (10 atoms, 280 k-points): 15 s on 16 vCPUs (AMD EPYC).", "Together these used 17 vCPU-minutes."]}}